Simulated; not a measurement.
{"formula": "Y3Ga5", "space_group": "Pnma", "property": "surface energy and work function", "of": {"face": "(1 1 0)", "termination": "half a plane of Ga, with Y at 0.55 Å, Y at 0.63 Å, YGa at 0.77 Å, Ga at 1.42 Å, Ga at 1.56 Å, 2 Ga at 1.81 Å, Ga at 2.06 Å, Ga at 2.20 Å, YGa at 2.85 Å, Y at 2.99 Å, Y at 3.07 Å, 2 Ga at 3.65 Å and Y at 4.23 Å beneath it as cut"}, "method": {"name": "r²SCAN on a slab", "program": "dft", "known_error": "In our r²SCAN tests, work functions were 0.2 eV too low on average and up to 0.7 (37 faces of 16 crystals), and five elements' mean surface energies within 21% of measurement; compounds' are untested."}, "notes": ["The surface stress is rough: in our test on one face of a metal, it went from 0.8 to 1.9 N/m with the mesh and the thickness.", "The cut leaves half of one plane on each side, and a face that ends in a whole plane can have very different values.", "The cut breaks 24.0 Y–Ga (2.94 to 3.32 Å) and 8.7 Ga–Ga (2.62 to 2.88 Å) bonds per nm², for the two new faces together.", "The slab is bare and stoichiometric. A learned potential (PET-OMat) chose its cut and starting positions, from which r²SCAN relaxed it. A reconstruction may have been missed, and no other thickness was tried."], "caution": "The crystal's structure or ground state is in some doubt; see the notes after the results.", "values": {"surface_energy_J_per_m2": 1.27, "work_function_eV": 3.66, "tensile_surface_stress_averaged_over_directions_N_per_m": 1.5, "outer_atoms_move_out_from_slab_middle_A": {"Ga": -0.02}}, "structure": {"cell": {"a": 11.437, "b": 9.62, "c": 6.13}, "sites": [["Y", "4c", 0.0785, 0.25, 0.149], ["Y", "8d", 0.1489, 0.5115, 0.6118], ["Ga", "4c", 0.0043, 0.25, 0.6286], ["Ga", "4c", 0.2539, 0.25, 0.819], ["Ga", "4c", 0.3031, 0.25, 0.4058], ["Ga", "8d", 0.0892, 0.5553, 0.1284]], "relaxed_in": "r²SCAN", "starting_structure": "a calculated one from the Materials Cloud three-dimensional crystals database, as copied in the data set Massive Atomic Diversity", "slab": {"atoms": 64, "thickness_A": 14.7, "surface_cell": {"a": 6.13, "b": 14.94, "gamma": 90.0}}}, "ground_state": {"method": "r²SCAN", "program": "dft", "energy_above_hull_meV_per_atom": 30, "magnetic_order": "none"}, "notes_on_the_results": {"notes": ["Another cut of this face gives 1.26 J/m².", "The remaining notes are on the crystal's structure and ground state.", "Learned potentials relaxed some other structures of this formula and put them higher, and DFT didn't calculate them, so one may still be lower."]}, "run_times": {"this_property": ["The learned potential PET-OMat, first guess at the structure, which DFT may not use (32 atoms): 11 s on 4 vCPUs (AMD EPYC).", "The learned potential PET-OMat, screening and relaxations of candidate slabs, 5 runs: from 38 s (at most 112 atoms, 1 face) to 4.9 min (at most 112 atoms, 12 faces) on 16 vCPUs, summing to 11 min.", "r²SCAN relaxation in a fixed cell, 5 runs (cell with vacuum): from 55 s (32 atoms, 24 k-points, 5 steps) to 5.4 min (64 atoms, 24 k-points, 7 steps) on 16 vCPUs (Intel Xeon), summing to 14 min.", "r²SCAN single point, 8 runs: from 25 s (32 atoms, 54 k-points, cell with vacuum) to 4.4 min (64 atoms, 45 k-points, cell with vacuum) on 16 vCPUs, summing to 12 min.", "Together these used 9.7 vCPU-hours.", "These runs were for 5 cuts of its faces together."]}}